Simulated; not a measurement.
{"formula": "BaPd2SnAs", "space_group": "I4/mmm", "property": "orbital make-up of the electronic states", "method": {"name": "r²SCAN, with Löwdin's projections of the states", "program": "our DFT code", "known_error": "In our tests on 61 crystals, our DFT code and VASP agreed within 0.05 eV on a centre and 1 point on a share nine times in ten, but another choice of orbitals often changes a share by 10 to 60% of itself, and typically moves a centre by 0.1 eV, or by 0.3 for an early metal's d and 0.7 for a metal's p."}, "notes": ["Our DFT code projects the states on free atoms' orbitals, made orthogonal by Löwdin's method, and our own script averages over energy, so counts and shares are approximate.", "A shell's centre is the mean energy of the middle 80% of its filled states, over all its element's atoms, and its marks are the means around their 10% and 90% points. Its count includes its share of the bonds, so a formally empty shell has one too.", "Energies are from the Fermi level, and states are counted down to −12 eV, or −17 for Ba 5p, Sn 5s, Sn 5p, As 4s and As 4p. A shell may have gaps between its marks, so its centre is a mean and needn't be a level. Weight in a distant band can pull a mark far out, and the centre too.", "Densities of states are of both spins, and are converged to about 5%, except beside narrow peaks and in dips. Those at the Fermi level are averaged over about 0.1 eV, so beside a steep edge they take in its tail.", "The rest of the states lies in shells that aren't named, such as most elements' outer s, or in no orbital, as between the atoms. Most metals' empty p shells aren't projected on, so their neighbours' counts and shares take in part of that weight.", "The empty d shell of Ba is projected on for the shares, and not for the counts.", "The d shell of Ba is wide enough to take in part of the neighbours' states, so its weight at the Fermi level can be too high.", "These states are calculated without spin–orbit coupling, which would split Ba 5p and Sn 5p."], "values": {"filled_shells": {"Ba 5p": {"electrons_per_atom": 6.0, "centre_eV": -13.3, "lower_mark_eV": -13.6, "upper_mark_eV": -12.0}, "Pd 4d": {"electrons_per_atom": 9.4, "centre_eV": -2.97, "lower_mark_eV": -4.4, "upper_mark_eV": -1.5}, "Sn 5s": {"electrons_per_atom": 1.5, "centre_eV": -7.39, "lower_mark_eV": -9.7, "upper_mark_eV": -1.7}, "Sn 5p": {"electrons_per_atom": 2.8, "centre_eV": -2.96, "lower_mark_eV": -7.1, "upper_mark_eV": -0.4}, "As 4s": {"electrons_per_atom": 1.7, "centre_eV": -11.06, "lower_mark_eV": -13.0, "upper_mark_eV": -6.3}, "As 4p": {"electrons_per_atom": 3.9, "centre_eV": -3.23, "lower_mark_eV": -5.8, "upper_mark_eV": -0.7}}, "states_at_the_fermi_level_per_eV_per_atom": 0.36, "mean_states_per_eV_per_atom_in_ranges_from_the_fermi_level": {"−1.5 to 0 eV": 0.57, "−0.3 to 0 eV": 0.41, "0 to 0.3 eV": 0.34, "0 to 1.5 eV": 0.3}, "shares_at_the_fermi_level_percent": {"Sn 5p": 27, "Pd 4d": 25, "As 4p": 20, "Ba 5d": 18, "Sn 5s": 4, "As 4s": 1, "the rest": 6}, "states_at_the_fermi_level_per_eV_per_atom_of_its_element": {"Ba 5d": 0.32, "Pd 4d": 0.22, "Sn 5s": 0.065, "Sn 5p": 0.48, "As 4s": 0.017, "As 4p": 0.36}}, "structure": {"cell": {"a": 4.505, "c": 22.249}, "sites": [["Ba", "4e", 0, 0, 0.1144], ["Pd", "4c", 0, 0.5, 0], ["Pd", "4e", 0, 0, 0.319], ["Sn", "4d", 0, 0.5, 0.25], ["As", "4e", 0, 0, 0.4371]], "relaxed_in": "r²SCAN", "starting_structure": "a calculated one, made by putting other elements into a structure from the Materials Project or the Crystallography Open Database and relaxing it with the learned potential PET-OMat"}, "ground_state": {"method": "r²SCAN", "program": "our DFT code", "energy_above_hull_meV_per_atom": 25, "magnetic_order": "none"}, "notes_on_the_results": {"notes": ["Within 1.5 eV of the Fermi level the density of states, per eV and atom and averaged over about 0.1 eV, is highest (0.87) at −0.90 eV. It stays above half of that from −1.23 to −0.33 eV. Within 1.5 eV of the Fermi level it is lowest (0.26) at +0.55 eV."]}, "run_times": {"this_property": ["Our DFT code, r²SCAN single point with density of states, 2 runs (10 atoms, 8×8×8 k-mesh, 15×15×15 k-mesh for the density of states): 51 to 61 s each on 16 vCPUs (Intel Xeon).", "Of these, the runs added for the analysis of the shells (methods run: r²SCAN) used 16 vCPU-minutes.", "Of these, the runs added for the analysis of the Fermi level (methods run: r²SCAN) used 14 vCPU-minutes.", "A calculation may also rest on runs that weren't added for it."]}}